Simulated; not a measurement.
{"formula": "Rh5Ir6Zn", "space_group": "Immm", "property": "orbital make-up of the electronic states", "method": {"name": "r²SCAN, with Löwdin's projections of the states", "program": "our DFT code", "known_error": "In our tests on 61 crystals, our DFT code and VASP agreed within 0.05 eV on a centre and 1 point on a share nine times in ten, but another choice of orbitals often changes a share by 10 to 60% of itself, and typically moves a centre by 0.1 eV, or by 0.3 for an early metal's d and 0.7 for a metal's p."}, "notes": ["Our DFT code projects the states on free atoms' orbitals, made orthogonal by Löwdin's method, and our own script averages over energy, so counts and shares are approximate.", "A shell's centre is the mean energy of the middle 80% of its filled states, over all its element's atoms, and its marks are the means around their 10% and 90% points. Its count includes its share of the bonds, so a formally empty shell has one too.", "In our tests against measurement (in arXiv:1505.05245 and arXiv:2007.11150), r²SCAN put the d states of Zn and Cd 1.6 to 3.2 eV too high.", "Energies are from the Fermi level, and states are counted down to −12 eV, or −17 for Zn 3d. A shell may have gaps between its marks, so its centre is a mean and needn't be a level. Weight in a distant band can pull a mark far out, and the centre too.", "Densities of states are of both spins, and are converged to about 5%, except beside narrow peaks and in dips. Those at the Fermi level are averaged over about 0.1 eV, so beside a steep edge they take in its tail.", "The rest of the states lies in shells that aren't named, such as most elements' outer s, or in no orbital, as between the atoms. Most metals' empty p shells aren't projected on, so their neighbours' counts and shares take in part of that weight.", "These states are calculated without spin–orbit coupling, which would split Ir 5d."], "values": {"filled_shells": {"Rh 4d": {"electrons_per_atom": 8.2, "centre_eV": -3.35, "lower_mark_eV": -6.1, "upper_mark_eV": -0.8}, "Ir 5d": {"electrons_per_atom": 7.9, "centre_eV": -3.5, "lower_mark_eV": -6.2, "upper_mark_eV": -0.7}, "Zn 3d": {"electrons_per_atom": 10.0, "centre_eV": -7.27, "lower_mark_eV": -7.6, "upper_mark_eV": -5.8}}, "states_at_the_fermi_level_per_eV_per_atom": 1.06, "mean_states_per_eV_per_atom_in_ranges_from_the_fermi_level": {"−1.5 to 0 eV": 1.1, "−0.3 to 0 eV": 1.06, "0 to 0.3 eV": 1.05, "0 to 1.5 eV": 0.94}, "shares_at_the_fermi_level_percent": {"Ir 5d": 48, "Rh 4d": 47, "the rest": 5}, "states_at_the_fermi_level_per_eV_per_atom_of_its_element": {"Rh 4d": 1.19, "Ir 5d": 1.02, "Zn 3d": 0.033}}, "structure": {"cell": {"a": 3.819, "b": 7.65, "c": 11.454}, "sites": [["Rh", "2a", 0, 0, 0], ["Rh", "4i", 0, 0, 0.3336], ["Rh", "4j", 0.5, 0, 0.168], ["Ir", "4h", 0, 0.2545, 0.5], ["Ir", "8l", 0, 0.2489, 0.1669], ["Zn", "2d", 0.5, 0, 0.5]], "relaxed_in": "r²SCAN", "starting_structure": "a calculated one from the Alexandria database"}, "ground_state": {"method": "r²SCAN", "program": "our DFT code", "energy_above_hull_meV_per_atom": 67, "magnetic_order": "none"}, "notes_on_the_results": {"notes": ["Within 1.5 eV of the Fermi level the density of states, per eV and atom and averaged over about 0.1 eV, is highest (1.39) at −1.25 eV. Within 1.5 eV of the Fermi level it is lowest (0.37) at the upper end of that range."]}, "run_times": {"this_property": ["Our DFT code, r²SCAN single point with density of states (12 atoms, 10×10×10 k-mesh, 19×19×19 k-mesh for the density of states): 3.2 min on 16 vCPUs (Intel Xeon)."]}}